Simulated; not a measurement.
{"formula": "SrMn7O12", "space_group": "Im-3", "property": "magnetic ground state among collinear orders", "method": {"name": "r²SCAN", "program": "dft", "known_error": "On oxides and halides that come out as metals without a U in our tests, it told rightly whether a magnet has a net moment or is an antiferromagnet in 25 of 44, and gave moments to 32 of 38 that have no magnetic order. Its competing phases and elements may have used any of our builds. Put on one zero, their energies agreed within 0.13 meV per atom in nine of ten, but about one magnetic run in fifty ended in another state."}, "notes": ["The moments are spins alone, and a site's is that within a sphere whose radius is about 0.4 of its atom's shortest bond.", "A label such as Mn1 counts that element's sites, in the structure's order.", "The polarisation is averaged over about 0.1 eV.", "Without a U, r²SCAN can turn an insulating oxide or halide with moments into a metal.", "r²SCAN can give a metal moments that are too large, or that the real one lacks, and can choose the wrong order.", "r²SCAN's large moments on Mn made several metals' volumes over 5% too large in our tests."], "caution": "Some of these results are doubtful; see the notes after them.", "values": {"magnetic_order": "ferromagnetic", "kind_of_order_is_decided_in_this_method": true, "net_moment_μB_per_formula_unit": 27.0, "magnetisation_T": 1.56, "site_moments_μB": {"Mn1": 3.37, "Mn2": 3.23}, "spin_polarisation_at_fermi_level_percent": 100, "whole_band_gap_of_the_insulating_spin_eV": 3.09, "list_of_orders": [{"order": "parallel spins", "energy_meV_per_magnetic_atom": 0}, {"order": "spins opposed in 1/3 of the Mn1–Mn2 pairs at 3.20 Å and none of the Mn2–Mn2 pairs at 3.70 Å", "energy_meV_per_magnetic_atom": 12.7}, {"order": "spins opposed in 1/4 of the Mn1–Mn2 pairs at 3.20 Å and 1/3 of the Mn2–Mn2 pairs at 3.70 Å", "energy_meV_per_magnetic_atom": 40}, {"order": "spins opposed in all of the Mn1–Mn2 pairs at 3.20 Å and none of the Mn2–Mn2 pairs at 3.70 Å", "energy_meV_per_magnetic_atom": 64}]}, "structure": {"cell": {"a": 7.395}, "sites": [["Sr", "2a", 0, 0, 0], ["Mn", "6b", 0, 0.5, 0.5], ["Mn", "8c", 0.25, 0.25, 0.25], ["O", "24g", 0, 0.1799, 0.3116]], "relaxed_in": "r²SCAN", "starting_structure": "a calculated one from the Materials Project"}, "ground_state": {"method": "r²SCAN", "program": "dft", "energy_above_hull_meV_per_atom": 0}, "notes_on_the_results": {"notes": ["By their coarse meshes of k-points, the list's energies can be several meV off.", "This is the lowest state found from nine collinear starts. The list's distances and energies, per Mn, are from rougher runs with fewer k-points, on the structure relaxed from parallel spins. With the two compared states relaxed and with the full k-points, the best other state lies 10.7 meV per Mn higher. The list leaves out further states, from +48 up.", "The Mn ions lie on a symmetry axis and, by a rough count from the net moment, may have their d level partly filled, and no run started from a Jahn–Teller distortion that alternates from ion to ion. So r²SCAN could have missed a gap that needs such a distortion, or an order of the orbitals or charges.", "The ground state's Fermi level lies about 0.9 eV above a gap of about 0.3 eV, with 3 electrons between them for every 20 atoms. It is a half-metal, with its gap in the minority spin."]}}